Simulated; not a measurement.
{"formula": "Sc4Ge2N", "space_group": "I4/mmm", "property": "plasma frequency and Fermi velocity", "method": {"name": "r²SCAN", "program": "The DFT code and BoltzTraP2 26.3.1", "known_error": "In our tests on 28 metals, its plasma frequencies missed the measured ones by 13% in the median and were mostly too high, most of all in the magnets Fe and FeSn, at 1.7 and 2.6 times the measured."}, "notes": ["BoltzTraP2 interpolated the bands from 387 irreducible k-points. The sums over the Fermi surface are at 300 K, without spin–orbit coupling. The plasma frequency is Drude's, unscreened. All electrons are taken to have one mean free path λ, which isn't calculated. Correlations that make electrons heavier are left out.", "These are the figures of the magnetic order that is given, and can change much with that order."], "caution": "The crystal's structure or ground state is in some doubt; see the notes after the results.", "values": {"plasma_frequency_eV": 2.3, "rms_fermi_velocity_1e5_m_per_s": 2.27, "resistivity_times_mean_free_path_1e-16_ohm_m2": 23.4, "lowest_plasma_frequency_eV": 2.23, "highest_plasma_frequency_eV": 2.34, "resistivity_times_mean_free_path_along_best_axis_1e-16_ohm_m2": 23.0, "resistivity_times_mean_free_path_along_worst_axis_1e-16_ohm_m2": 24.2, "spin_polarisation_of_current_percent": 30}, "structure": {"cell": {"a": 4.236, "c": 14.256}, "sites": [["Sc", "4c", 0, 0.5, 0], ["Sc", "4e", 0, 0, 0.1645], ["Ge", "4e", 0, 0, 0.3595], ["N", "2a", 0, 0, 0]], "relaxed_in": "r²SCAN", "starting_structure": "a calculated one from the Alexandria database"}, "ground_state": {"method": "r²SCAN", "program": "dft", "energy_above_hull_meV_per_atom": 61, "magnetic_order": "ferromagnetic", "kind_of_order_is_decided_in_this_method": false}, "notes_on_the_results": {"notes": ["The plasma frequency is 2.34 eV in the ab plane and 2.23 along c, with a root mean square of 2.30.", "The resistivity times λ is 23.0 × 10⁻¹⁶ Ω m² in the ab plane and 24.2 along c, with a harmonic mean of 23.4.", "The mean plasma frequency is 1.86 eV for the majority spin and 1.37 eV for the minority spin, which add in squares. In these sums the two spins have 0.57 and 0.15 states per eV and atom, with root-mean-square velocities of 2.06 and 2.91 × 10⁵ m/s. With one relaxation time, the current's spin polarisation is 30%, in favour of the majority spin.", "The remaining notes are on the crystal's structure and ground state.", "The magnetic order is undecided, since the lowest states are too close to rank with confidence. DFT often gives a metal weak moments that the real one lacks, so this one's may not be real."]}, "run_times": {"this_property": ["r²SCAN single point with band energies, 5 runs (7 atoms, 800 k-points, spin-polarised): from 10 s (bands at 65 k-points) to 20 s (bands at 387 k-points) on 16 vCPUs (AMD EPYC), summing to 85 s.", "BoltzTraP2, band interpolation and Boltzmann transport, 3 runs (7 atoms, 16 bands): from 5 s (65 irreducible k-points) to 6 s (387 irreducible k-points) on 4 vCPUs (AMD EPYC), summing to 16 s.", "Together these used 24 vCPU-minutes."]}}